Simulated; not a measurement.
{"defect": "Al in place of Ta", "place": "in the electrode's outer plane at interface 1", "stack": "amorphous HfO₂ between TaN(001) electrodes with 4.8 more O per nm²", "series": ["The electrode's outermost Ta site at interface 1, in a stack of amorphous HfO₂ between TaN(001) electrodes with 4.8 more O per nm², by what takes it", "Al in place of Ta, in a stack of amorphous HfO₂ between TaN(001) electrodes with 4.8 more O per nm², by its depth"], "model": "The clean cell has 313 atoms and an area of 126 Å², with sides of 11.2 and 11.2 Å. It repeats the electrode and the oxide with no vacuum, so it's a shorted capacitor with two interfaces, whose outer planes of metal are 19.8 Å apart. The electrode is 5 atomic planes of stoichiometric rock-salt TaN(001). It has r²SCAN's lattice. The oxide has 6 O atoms beyond its formula for each interface. So thin a glass lies partly in layers along the electrodes. The learned potential PET-MAD melted the oxide and cooled it over 19 ps to its bulk's density, with springs that kept the electrode whole and the layers from mixing. r²SCAN took the lowest of 3 such stacks, tried 14 local disturbances on it (none of the last round lowered it by over 0.06 eV), and relaxed its atoms and period. It is one model, and a real interface has many structures. A barrier comes from a straight line through the oxide's inner potentials, extended towards the metal, though in a glass they can bend. ", "method": "Plane-wave PAW DFT, with waves that fade out about a cutoff of 510 eV and end at 561, a shifted 2×2×1 k-mesh and 0.2 eV of Gaussian smearing, extrapolated to none. The meta-GGA r²SCAN relaxed all the atoms. The screened hybrid HSE06, the meta-GGA LAK and the GGA PBEsol are single points on its structures. Each functional's last run had a search for lower electronic states, and a free spin unless a note says otherwise. A hybrid gives the oxide the widest gap of these, and is the least suited to the metal. The learned potential PET-MAD relaxed 11 starts at this site. r²SCAN relaxed 2 of the resulting forms. Before r²SCAN's lowest form was chosen, another learned potential relaxed 64 distortions of the best so far, which gave no new form to try. The lattice is the clean stack's. Every formation energy includes r²SCAN's step to a 4×4×1 mesh, which is −0.02 eV. The oxide's band edges are its bulk's in the same functional, lined up by the potential at its inner atoms. A glass's lie in the tails of its bands. The cell is neutral, so any charge on the defect comes from the electrodes, whose Fermi level sets it. Every value is for this cell's 8.0 × 10¹³ defects per cm², with no correction to a lone defect. Inside the oxide that density favours smaller charges, lowers a positive defect's levels and raises a negative one's. No value has vibrations or temperature.", "known_errors": "Against 10 measured barriers for electrons, in stacks with stoichiometric interfaces, HSE06 was 1.34 eV off on average (42% of their size), mostly too low. That failed our check, as it did no better between like cases than predicting no change. Against 8 measured barriers for electrons, in stacks with oxidised interfaces, HSE06 was 0.80 eV off on average (25% of their size), mostly too low. That failed our check, as it did no better between like cases than predicting no change. A defect's shift of the barrier had the measured sign in 9 of 9 cases in HSE06, as a median over sites, though 7 of those medians were under 0.1 eV. No formation energy or size of a shift was checked. Where this model's barriers differ from a real gate's, a defect inside the oxide can take another charge there, and its energy differs by about its charge times that. In r²SCAN, doubling the cell's area (at one k-point) lowered the formation energies of charged defects inside the oxide by 0.07 to 0.21 eV in HfO₂ (four cases, averaging 3.5% of their mean size) and by 0.4 to 0.5 eV in SiO₂ (three, 23%). It moved two in amorphous Al₂O₃ by −0.1 and +0.7 eV, the second of which had rebuilt the small cell's glass, and two at an interface by up to 0.06 eV. A harder search, from other random starts, agreed within 0.02 eV in 22 of 23 sampled cases, and lowered one O vacancy in a glass by 1.4 eV (23%). Both used only PET-MAD. Further starts from another learned potential lowered 5 of 50 cases by over 0.1 eV, by a median of 0.4 eV (19%) and up to 4.8, and the method says whether this case had those. No search annealed, so a lower form can still be missed, above all in a glass.", "conventions": "A formation energy exchanges atoms with fcc Al and bcc Ta. A solid element has its r²SCAN structure and no spin, and a hybrid's energy for a metal is a doubtful zero. Edges and peaks count from the Fermi level, and the near atoms' places from the defect, with z rising through the oxide from interface 1 to 2. The barrier runs from the Fermi level to the oxide's conduction edge. The bands' shift fades towards a far electrode because the two are shorted. The barrier's shift follows that of the bands back to the nearer interface, and a positive one raises the electrode's effective work function.", "the_site_in_the_clean_stack_in_r²SCAN": [{"atom": "Ta123", "bonds_angstrom": ["O 2.01", "N 2.04", "N 2.09", "N 2.17", "N 2.21", "N 2.51"], "bader_charge": 2.24}], "formation_energy_eV": {"HSE06": -0.23, "LAK": -0.53, "r²SCAN": -0.36, "PBEsol": -0.02}, "electron_barrier_of_the_clean_interface_eV": {"HSE06": 1.71, "LAK": 1.32, "r²SCAN": 1.32, "PBEsol": 1.1}, "shift_of_that_barrier_eV": {"HSE06": 0.01, "LAK": 0.01, "r²SCAN": 0.02, "PBEsol": 0.03}, "agreement_of_the_functionals": {"formation_energy": "within 0.05 eV of zero in some, with a spread of 0.51 eV, or 179% of its mean size", "shift_of_the_barrier": "within 0.02 eV of zero in some, with a spread of 0.02 eV"}, "relaxed_structure": {"r²SCAN": {"bonds_angstrom": {"Al314": {"O254": 1.78, "N112": 1.93, "N111": 1.99, "N120": 2.06, "N89": 2.23}}, "largest_move_of_a_host_atom_angstrom": {"within 5 Å": 0.17, "beyond": 0.21}, "near_atoms_angstrom": {"Al314": [0.0, 0.0, 0.0], "O254": [-0.03, 0.04, 1.78], "N112": [-0.4, 1.87, -0.22], "N111": [1.97, 0.16, -0.22], "N120": [-1.94, -0.69, 0.0], "N89": [-0.07, -0.35, -2.2], "N105": [0.35, -2.66, -0.24], "Ta94": [-0.28, 1.8, -2.38], "Ta116": [1.84, 2.34, 0.41], "Ta124": [-2.72, 1.48, -0.07], "Hf239": [-1.96, -0.8, 2.28], "Ta93": [2.1, 0.19, -2.31], "Ta130": [2.32, -2.27, 0.16], "Ta100": [-2.38, -0.71, -2.11], "Ta110": [-1.73, -3.04, -0.13], "Ta81": [0.34, -2.57, -2.35], "N82": [1.71, 2.39, -1.96]}}}, "electrons": {"HSE06": {"oxide_edges_nearest_the_defect_in_the_clean_stack_eV": {"valence": -3.84, "conduction": 1.71}, "bader_charges": {"Al314": 2.52, "O254": -1.49, "N112": -1.92, "N111": -1.88, "N120": -1.94, "N89": -1.92}, "their_changes_from_the_clean_stack": {"O254": -0.14, "N112": -0.17, "N111": -0.13, "N120": -0.08, "N89": -0.02}, "spin_on_the_near_atoms_muB": 0.13, "shift_of_the_oxide's_bands_eV_by_distance_from_that_interface": {"4 Å": -0.01, "7 Å": 0.01, "10 Å": 0.01, "13 Å": 0.0, "16 Å": 0.0}}, "LAK": {"oxide_edges_nearest_the_defect_in_the_clean_stack_eV": {"valence": -3.26, "conduction": 1.32}, "bader_charges": {"Al314": 2.54, "O254": -1.5, "N112": -1.96, "N111": -1.92, "N120": -1.99, "N89": -1.98}, "their_changes_from_the_clean_stack": {"O254": -0.13, "N112": -0.16, "N111": -0.11, "N120": -0.07, "N89": -0.01}, "spin_on_the_near_atoms_muB": 0.01, "shift_of_the_oxide's_bands_eV_by_distance_from_that_interface": {"4 Å": -0.01, "7 Å": 0.01, "10 Å": 0.01, "13 Å": 0.01, "16 Å": 0.01}}, "r²SCAN": {"oxide_edges_nearest_the_defect_in_the_clean_stack_eV": {"valence": -3.12, "conduction": 1.32}, "bader_charges": {"Al314": 2.53, "O254": -1.48, "N112": -1.9, "N111": -1.86, "N120": -1.92, "N89": -1.91}, "their_changes_from_the_clean_stack": {"O254": -0.14, "N112": -0.18, "N111": -0.14, "N120": -0.09, "N89": -0.03}, "spin_on_the_near_atoms_muB": 0.0, "shift_of_the_oxide's_bands_eV_by_distance_from_that_interface": {"4 Å": 0.0, "7 Å": 0.01, "10 Å": 0.01, "13 Å": 0.01, "16 Å": 0.0}}, "PBEsol": {"oxide_edges_nearest_the_defect_in_the_clean_stack_eV": {"valence": -2.79, "conduction": 1.1}, "bader_charges": {"Al314": 2.46, "O254": -1.43, "N112": -1.81, "N111": -1.77, "N120": -1.83, "N89": -1.8}, "their_changes_from_the_clean_stack": {"O254": -0.15, "N112": -0.18, "N111": -0.14, "N120": -0.09, "N89": -0.03}, "spin_on_the_near_atoms_muB": 0.0, "shift_of_the_oxide's_bands_eV_by_distance_from_that_interface": {"4 Å": 0.0, "7 Å": 0.02, "10 Å": 0.01, "13 Å": 0.01, "16 Å": 0.01}}}, "run_times": ["search of the defect's forms with the learned potential PET-MAD (313 atoms): 167 s on 16 vCPUs (Intel Xeon).", "relaxation with r²SCAN, 3 runs (313 atoms): 172 to 2,901 s each on 32 vCPUs (AMD EPYC, Intel Xeon).", "single point with r²SCAN, 2 runs (313 atoms): 462 to 1,422 s each on 32 vCPUs (AMD EPYC).", "relaxations with a learned potential, and not DFT (313 atoms): 14 s on one shared H100.", "single point with r²SCAN, 2 runs (313 atoms): 32 to 90 s each on one H100.", "single point with HSE06 (313 atoms): 318 s on one H200.", "single point with HSE06 (313 atoms): 685 s on one H100.", "single point with LAK (313 atoms): 1,444 s on 32 vCPUs (AMD EPYC).", "single point with LAK (313 atoms): 144 s on one H100.", "single point with PBEsol (313 atoms): 758 s on 32 vCPUs (AMD EPYC).", "single point with PBEsol (313 atoms): 52 s on one H100."]}